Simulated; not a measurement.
{"formula": "ZrVSe4", "space_group": "C2/m", "property": "plasma frequency and Fermi velocity", "method": {"name": "r²SCAN+rVV10", "program": "The DFT code and BoltzTraP2 26.3.1", "known_error": "In our tests on 28 metals, its plasma frequencies missed the measured ones by 13% in the median and were mostly too high, most of all in the magnets Fe and FeSn, at 1.7 and 2.6 times the measured."}, "notes": ["BoltzTraP2 interpolated the bands from 3162 irreducible k-points. The sums over the Fermi surface are at 300 K, without spin–orbit coupling. The plasma frequency is Drude's, unscreened. All electrons are taken to have one mean free path λ, which isn't calculated. Correlations that make electrons heavier are left out.", "These are the figures of the magnetic order that is given, and can change much with that order.", "The remaining notes are on the crystal's structure and ground state.", "Without a U, r²SCAN+rVV10 can turn an insulating sulfide or selenide with moments into a metal, as r²SCAN did GaV₄S₈ in our tests, though most such metals had no gap in HSE06 either.", "r²SCAN+rVV10 can give a metal moments that are too large, or that the real one lacks, and can choose the wrong order."], "caution": "The crystal's structure or ground state is in some doubt; see the notes after the results.", "structure": {"cell": {"a": 13.745, "b": 3.616, "c": 6.25, "beta": 116.8}, "sites": [["Zr", "2a", 0, 0, 0], ["V", "2d", 0, 0.5, 0.5], ["Se", "4i", 0.124, 0, 0.7731], ["Se", "4i", 0.3702, 0, 0.693]], "relaxed_in": "r²SCAN+rVV10", "starting_structure": "a calculated one from the Alexandria database"}, "values": {"plasma_frequency_eV": 1.84, "rms_fermi_velocity_1e5_m_per_s": 3.45, "resistivity_times_mean_free_path_1e-16_ohm_m2": 53.5, "lowest_plasma_frequency_eV": 1.2, "highest_plasma_frequency_eV": 2.14, "resistivity_times_mean_free_path_along_best_axis_1e-16_ohm_m2": 39.6, "resistivity_times_mean_free_path_along_worst_axis_1e-16_ohm_m2": 119, "spin_polarisation_of_current_percent": 30}, "ground_state": {"method": "r²SCAN+rVV10", "program": "dft", "energy_above_hull_meV_per_atom": 78, "magnetic_order": "ferromagnetic", "kind_of_order_is_decided_in_this_method": false}, "notes_on_the_results": {"notes": ["The plasma frequency is 2.14 eV along b, 2.04 at 2° from c and 1.20 at 2° from the normal to the bc plane, with a root mean square of 1.84.", "The resistivity times λ is 39.6 × 10⁻¹⁶ Ω m² along b, 44.7 along c and 119 normal to the bc plane, with a harmonic mean of 53.5.", "The mean plasma frequency is 1.49 eV for the majority spin and 1.09 eV for the minority spin, which add in squares. In these sums the two spins have 0.18 and 0.07 states per eV and atom, with root-mean-square velocities of 3.27 and 3.88 × 10⁵ m/s. With one relaxation time, the current's spin polarisation is 30%, in favour of the majority spin.", "The remaining notes are on the crystal's structure and ground state.", "The magnetic order is undecided, since the lowest states are too close to rank with confidence."]}, "run_times": {"this_property": ["r²SCAN+rVV10 single point with band energies, 9 runs (6 atoms, 648 k-points, spin-polarised): from 16 s (bands at 146 k-points) to 39 s (bands at 1,074 k-points) on 16 vCPUs (AMD EPYC), summing to 4.5 min.", "BoltzTraP2, band interpolation and Boltzmann transport, 4 runs (6 atoms): from 7 s (7 bands, 146 irreducible k-points) to 58 s (8 bands, 3,162 irreducible k-points) on 4 vCPUs (AMD EPYC), summing to 88 s.", "Together these used 77 vCPU-minutes."]}}